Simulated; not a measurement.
{"formula": "Y3RuIn3Sn2", "space_group": "P-62m", "property": "Mössbauer parameters", "of": {"nucleus": "99Ru"}, "method": {"name": "r²SCAN", "program": "dft", "known_error": "In our tests its isomer shifts missed 11 measured ones by 0.06 mm/s on average, of a range of 1.9."}, "notes": ["The parameters are for atoms at rest. Velocities are for the γ ray of 89.4 keV. The coupling is eQVzz, for the excited level's tabulated quadrupole moment Q of +231 mb (Stone, IAEA, INDC(NDS)-0833, 2021).", "The isomer shift is against Ru metal, from the density at the nucleus by a straight line that is fitted to the measured shifts of 11 sites. Four of those are complex ions, which we calculated in salts of our own choice. We haven't compared this nucleus's calculated couplings with measured ones.", "Spin–orbit coupling is left out, which can move the gradients at and beside In and Sn. In our tests it moved some heavy elements' by next to nothing, and Bi's in Bi₂Se₃ by over half."], "structure": {"cell": {"a": 7.553, "c": 4.423}, "sites": [["Y", "3f", 0.3893, 0, 0], ["Ru", "1a", 0, 0, 0], ["In", "3g", 0.7678, 0, 0.5], ["Sn", "2d", "1/3", "2/3", 0.5]], "relaxed_in": "r²SCAN", "starting_structure": "a calculated one from the Alexandria database"}, "values": {"sites": {"Ru": {"isomer_shift_mm_per_s": -0.44, "quadrupole_coupling_mm_per_s": 0.36, "Vzz_1e21_V_per_m2": 4.58, "asymmetry": 0, "Vzz_axis": "along c"}}}, "ground_state": {"method": "r²SCAN", "program": "dft", "energy_above_hull_meV_per_atom": 0, "magnetic_order": "none"}, "notes_on_the_results": {"notes": ["By Löwdin's projections, Ru's d orbitals hold 7.55 electrons, and dxy + dx²−y² − (dxz + dyz)/2 − dz² is +0.16, with z along the axis of Vzz. These counts move charge from anions to cations, so they compare only between sites with like neighbours, and to about 0.03 electron. A positive imbalance makes Vzz more positive, but uneven p orbitals, which aren't counted, often outweigh it."]}, "run_times": {"this_property": ["r²SCAN single point with electric field gradients (9 atoms, 2,299 k-points): 21 s on 16 vCPUs (AMD EPYC).", "r²SCAN single point with electric field gradients (9 atoms, 1,215 k-points): 46 s on 4 vCPUs (AMD EPYC).", "r²SCAN single point (9 atoms, 539 k-points): 36 s on 4 vCPUs (AMD EPYC).", "Together these used 11 vCPU-minutes."]}}